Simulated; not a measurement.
{"fragment": "CHOH", "formula": "CH2O", "covered_by": "CH2CHCH2*, 3 in the cell, or 2.8 a nm²", "face": "Rh(211)", "about": "Part of a network of reactions for the thermal atomic layer deposition of Rh on itself. The slab was cut from the crystal at rev-vdW-DF2's lattice (a = 3.811 Å), and is 8.4 Å thick, with its lowest 50% of atoms held. It has (111) terraces three atoms wide, between (100) steps. In rev-vdW-DF2's tests of this slab with Cl, CO and an adatom, a finer k-mesh than the energies' moved an energy of adsorption by up to 0.02 eV (1.3%), a wider cell (where the site was the same) by 0.006 eV (0.4%), and more held layers by 0.03 eV (1.7%), where the percentages are of those energies' mean size. The clean slab has no moment in rev-vdW-DF2, but r²SCAN+rVV10 has a magnetic state that is 2 meV an atom lower, which isn't used.", "method": "Plane-wave PAW DFT in our DFT code. rev-vdW-DF2 made the structures and vibrations, from starts that learned potentials proposed, and r²SCAN+rVV10, optB88-vdW and RPBE are single points on those structures. optB88-vdW is close kin to rev-vdW-DF2, so their agreement shows little. RPBE has no dispersion, so it binds large fragments too weakly, to the slab and to each other. A star marks what is adsorbed. Energies are electronic, with no zero-point energy unless they say so. PET-MAD ran with D3 dispersion. The slab is Rh72, with its lowest 36 atoms held, in a cell of 1.07 nm² by 25 Å, with a dipole correction. Its k-mesh is 2×2 shifted for structures and 3×3 for energies, which are extrapolated from a Gaussian smearing of 0.2 eV. Each energy had a search for lower electronic states. rev-vdW-DF2's also tested for a magnet, and the other methods have spin only where it found one. In a bond or a structure the slab's atoms are marked (s) and the layer's (l), and z is from the slab's highest atom under the layer alone. Atoms count as bonded within 1.22 times the sum of their covalent radii plus 0.1 Å, and hollows of different stacking aren't told apart. Wavenumbers are with the slab held still, so by the reduced mass the stretch of a bond to one of its atoms is too low, by up to about half where that atom is much the lighter. The layer is held still too, so the stretch of a heavy atom's bond to one of its light atoms can be several times too low. The layer's copies are spectators, and whatever the equation names is added to them. Every structure has that same count, which stay whole on the slab but are arranged anew, and its energy is taken against the layer alone, as its own search arranged it, which needn't be the lowest way. What is added can squeeze the spectators into the rest of a small cell, which can cost more than on a wide face at this coverage. Only a metal atom that is added, bare or in a complex, may bond to spectators, and not if one of its ligands is their like. Any other bond to one counts as another species, and so as another step. Whether such a layer would form, or last at a process's temperature, isn't tested here.", "the_layer_alone_in_rev-vdW-DF2": {"copies_by_their_bonds": {"C to 1 Rh (×3)": 3}}, "known_errors": ["Against 9 binding energies of H, O and small molecules on Ru, Rh and Ir, derived from measurements, the mean absolute error was 0.33 eV (29% of the mean size) in rev-vdW-DF2, 0.49 (43%) in r²SCAN+rVV10, 0.33 (29%) in optB88-vdW and 0.29 (25%) in RPBE. In rev-vdW-DF2, all of them were too strong. RPBE's error is mostly that of NH₃ and two alkanes, which it binds too weakly or not at all. In rev-vdW-DF2, 7 differences between them of over 0.2 eV (0.61 on average) were 25% off, and 100% had the right sign. So rev-vdW-DF2 missed our pass mark (0.2 eV and 25%, with differences under 50% off and 85% right in sign). Trends between faces are barely tested. No measured case had a halogen, a precursor or a large ligand, or was on Mo or a compound.", "That check is of clean faces. Among spectators only two values were checked, water's binding among O on Ru and CO's barrier to burning among O on Rh (with 0.44 of a layer, against the measured 0.5), and the mean absolute error was 0.18 eV (20% of the mean size) in rev-vdW-DF2, 0.33 (37%) in r²SCAN+rVV10, 0.18 (21%) in optB88-vdW and 0.27 (30%) in RPBE. These are too few for a pass.", "A lower arrangement may exist. A fragment that is no step's reactant has seldom had such a start.", "Of 161 random states and tops on covered faces, a search twice as long from another seed found one lower by over 0.1 eV for 29 (18%), by 1.12 eV at most, and only a higher one for 25. It found one for 1 of the 2 that had none.", "In 14 random cases with no spin in the narrower cells, VASP's r²SCAN+rVV10 gave the saddles' heights over their two ends within 0.008 eV of this program's on average (1.0% of their mean size), and 0.04 eV at worst."], "search": "The learned potential PET-MAD relaxed 68 starts, and then 32 changes to the lowest. Some were set aside, as it bonded to a spectator (5 starts); it broke up (2 starts); a spectator broke up (1 start). Another learned potential relaxed the lowest again. DFT relaxed 5 of the proposed structures.", "reaction": "CH4(g) + H2O(g) → CHOH* + 2 H2(g)", "its_energy_eV": {"covered": {"rev-vdW-DF2": 1.17, "r²SCAN+rVV10": 1.22, "optB88-vdW": 1.15, "RPBE": 2.13, "range": "0.98 eV, 69% of their mean size (0.07 eV without RPBE)", "signs": "agree"}, "clean": {"rev-vdW-DF2": 0.75, "r²SCAN+rVV10": 0.8, "optB88-vdW": 0.75, "RPBE": 1.4}}, "rise_from_the_clean_face_eV": {"rev-vdW-DF2": 0.42, "r²SCAN+rVV10": 0.42, "optB88-vdW": 0.4, "RPBE": 0.73, "range": "0.33 eV, 67% of their mean size (0.02 eV without RPBE)", "signs": "agree"}, "in_rev-vdW-DF2": {"bonded": "C to 2 Rh", "bonded_on_the_clean_face": "C to 2 Rh", "bonds_to_the_slab_Å": {"C1–Rh(s)": [2.04, 2.05]}, "own_bonds_Å": {"C1–H2": 1.11, "C1–O3": 1.36, "O3–H4": 1.0}, "bader_charge_e": -0.15, "bader_charges_e": {"C1": 0.36, "H2": 0.02, "O3": -1.07, "H4": 0.54}, "work_function_eV": {"the_layer_alone": 4.25, "with_it": 4.31}, "wavenumbers_cm-1": "114 132 278 343 468 494 816 1098 1161 1334 2841 3166", "to_the_nearest_spectators_Å": ["H2–H(l) 2.24", "H2–H(l) 2.81", "C1–H(l) 3.24"], "structure_Å": "C1 0.00 0.00 1.38; H2 -0.38 -0.52 2.29; O3 0.83 0.99 1.81; H4 1.19 1.46 1.01; Rh(s) 0.52 -1.35 -0.05; Rh(s) -1.46 0.35 -0.01; H(l) -2.60 -0.41 1.95; H(l) 1.26 -2.79 2.41; H(l) -2.37 1.98 2.38"}, "doubts": ["Some of these results are doubtful; see the notes after them."], "notes_on_the_results": {"doubts": ["In rev-vdW-DF2 1 of 5 starts of CHOH* on the clean face didn't stay as they were. The lowest of those became COH* + H*, 0.42 eV below the given state, which may be short-lived."]}, "run_times": ["a search for a fragment's layers with the learned potential PET-MAD (152 atoms): 5,100 s on 16 vCPUs (AMD EPYC).", "anneals by molecular dynamics, and relaxations with a learned potential, and not DFT (96 atoms): 37 s on one shared H100.", "relaxations with a learned potential, and not DFT, 2 runs (96 to 100 atoms): 2 s each on one shared H100.", "rev-vdW-DF2 relaxation of a slab in our DFT code, 9 runs (96 to 100 atoms): 126 to 557 s each on 16 vCPUs (AMD EPYC, Intel Xeon).", "rev-vdW-DF2 single point on a slab in our DFT code, with a search for lower electronic states, 4 runs (96 to 100 atoms): 27 to 535 s each on 16 vCPUs (AMD EPYC).", "a search for a fragment's poses with the learned potential PET-MAD (76 atoms): 227 s on 16 vCPUs (Intel Xeon).", "a search for a fragment's poses among spectators with the learned potential PET-MAD (100 atoms): 570 s on 16 vCPUs (Intel Xeon).", "r²SCAN+rVV10 single point on a slab in our DFT code, with a search for lower electronic states, 2 runs (96 to 100 atoms): 309 to 517 s each on 16 vCPUs (Intel Xeon).", "optB88-vdW single point on a slab in our DFT code, with a search for lower electronic states, 2 runs (96 to 100 atoms): 76 to 161 s each on 16 vCPUs (AMD EPYC, Intel Xeon).", "RPBE single point on a slab in our DFT code, with a search for lower electronic states, 2 runs (96 to 100 atoms): 54 to 71 s each on 16 vCPUs (Intel Xeon).", "rev-vdW-DF2 force constants of an adsorbate by finite differences in our DFT code (100 atoms): 418 s on 16 vCPUs (AMD EPYC)."]}